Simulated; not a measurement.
{"formula": "Sr3Pd3Ga2", "space_group": "Cmcm", "property": "orbital make-up of the electronic states", "method": {"name": "r²SCAN, with Löwdin's projections of the states", "program": "our DFT code", "known_error": "In our tests on 61 crystals, our DFT code and VASP agreed within 0.05 eV on a centre and 1 point on a share nine times in ten, but another choice of orbitals often changes a share by 10 to 60% of itself, and typically moves a centre by 0.1 eV, or by 0.3 for an early metal's d and 0.7 for a metal's p."}, "notes": ["Our DFT code projects the states on free atoms' orbitals, made orthogonal by Löwdin's method, and our own script averages over energy, so counts and shares are approximate.", "A shell's centre is the mean energy of the middle 80% of its filled states, over all its element's atoms, and its marks are the means around their 10% and 90% points. Its count includes its share of the bonds, so a formally empty shell has one too.", "Energies are from the Fermi level, and states are counted down to −12 eV, or −17 for Ga 4s and Ga 4p. A shell may have gaps between its marks, so its centre is a mean and needn't be a level. Weight in a distant band can pull a mark far out, and the centre too.", "Densities of states are of both spins, and are converged to about 5%, except beside narrow peaks and in dips. Those at the Fermi level are averaged over about 0.1 eV, so beside a steep edge they take in its tail.", "The rest of the states lies in shells that aren't named, such as most elements' outer s, or in no orbital, as between the atoms. Most metals' empty p shells aren't projected on, so their neighbours' counts and shares take in part of that weight.", "The empty d shell of Sr is projected on for the shares, and not for the counts.", "The d shell of Sr is wide enough to take in part of the neighbours' states, so its weight at the Fermi level can be too high."], "caution": "The crystal's structure or ground state is in some doubt; see the notes after the results.", "structure": {"cell": {"a": 4.456, "b": 11.471, "c": 15.093}, "sites": [["Sr", "4c", 0, 0.1298, 0.25], ["Sr", "8f", 0, 0.4169, 0.1079], ["Pd", "4c", 0, 0.8095, 0.25], ["Pd", "8f", 0, 0.1274, 0.0374], ["Ga", "8f", 0, 0.2879, 0.5911]], "relaxed_in": "r²SCAN", "starting_structure": "a calculated one from the Alexandria database"}, "values": {"filled_shells": {"Pd 4d": {"electrons_per_atom": 9.5, "centre_eV": -2.99, "lower_mark_eV": -3.7, "upper_mark_eV": -2.1}, "Ga 4s": {"electrons_per_atom": 1.5, "centre_eV": -6.14, "lower_mark_eV": -7.6, "upper_mark_eV": -1.3}, "Ga 4p": {"electrons_per_atom": 2.4, "centre_eV": -2.35, "lower_mark_eV": -4.0, "upper_mark_eV": -0.3}}, "states_at_the_fermi_level_per_eV_per_atom": 0.48, "mean_states_per_eV_per_atom_in_ranges_from_the_fermi_level": {"−1.5 to 0 eV": 0.41, "−0.3 to 0 eV": 0.48, "0 to 0.3 eV": 0.41, "0 to 1.5 eV": 0.59}, "shares_at_the_fermi_level_percent": {"Ga 4p": 40, "Sr 4d": 31, "Pd 4d": 12, "Ga 4s": 2, "the rest": 15}, "states_at_the_fermi_level_per_eV_per_atom_of_its_element": {"Sr 4d": 0.39, "Pd 4d": 0.16, "Ga 4s": 0.043, "Ga 4p": 0.76}}, "ground_state": {"method": "r²SCAN", "program": "our DFT code", "energy_above_hull_meV_per_atom": 44, "magnetic_order": "none"}, "notes_on_the_results": {"notes": ["Within 1.5 eV of the Fermi level the density of states, per eV and atom and averaged over about 0.1 eV, is highest (0.73) at +0.55 eV. Within 1.5 eV of the Fermi level it is lowest (0.28) at −1.40 eV.", "The remaining notes are on the crystal's structure and ground state.", "The crystal lies 44 meV per atom above another structure of this formula, one from Alexandria in space group Pnma."]}, "run_times": {"this_property": ["Our DFT code, r²SCAN single point with density of states, 2 runs (16 atoms, 243 k-points, 1,280-point k-mesh for the density of states): 43 s to 2.2 min each on 16 vCPUs.", "Of these, the runs added for the analysis of the shells (methods run: r²SCAN) used 36 vCPU-minutes.", "Of these, the runs added for the analysis of the Fermi level (methods run: r²SCAN) used 11 vCPU-minutes.", "A calculation may also rest on runs that weren't added for it."]}}